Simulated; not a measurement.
{"formula": "MgCr3O(PO4)3", "space_group": "P2_1/m", "property": "refractive index and optical absorption", "method": {"name": "r²SCAN+U by independent particles, moved to HSE06's gap, without excitons, local fields, phonons or spin–orbit coupling", "program": "dft", "known_error": "We have no test on magnets, and in our tests on 54 other crystals with direct gaps over 1.2 eV, it missed the refractive index measured below the gap by 3% on average."}, "notes": ["In a magnet one shift for all transitions is crude, and those within an ion's own shell, which colour many such crystals, are missing.", "The onsets share the error of HSE06's gap. In our tests on 44 magnetic insulators of 3d metals, HSE06 missed the measured gap, mostly an edge of absorption, by 0.7 eV on average, and was usually too wide.", "Coordinates of k are in the reciprocal axes of the conventional cell.", "The remaining notes are on the crystal's structure and ground state.", "In our tests on oxides, the gap in r²SCAN with a U missed measured ones by 0.5 eV on average, and was about as often too wide as too narrow.", "r²SCAN+U can choose the wrong magnetic order, or give one to a crystal that really has none."], "caution": "The crystal's structure or ground state is in some doubt; see the notes after the results.", "structure": {"cell": {"a": 7.313, "b": 6.228, "c": 10.206, "beta": 100.24}, "sites": [["Mg", "2e", 0.3683, 0.25, 0.8378], ["Cr", "2a", 0, 0, 0], ["Cr", "2e", 0.3622, 0.25, 0.2016], ["Cr", "2e", 0.7677, 0.25, 0.4417], ["P", "2e", 0.2132, 0.25, 0.4871], ["P", "2e", 0.6885, 0.25, 0.1167], ["P", "2e", 0.7284, 0.25, 0.767], ["O", "2e", 0.0135, 0.25, 0.4088], ["O", "2e", 0.1206, 0.25, 0.0981], ["O", "2e", 0.3464, 0.25, 0.3869], ["O", "2e", 0.4911, 0.25, 0.0328], ["O", "2e", 0.6428, 0.25, 0.2577], ["O", "2e", 0.7892, 0.25, 0.6345], ["O", "2e", 0.9062, 0.25, 0.8785], ["O", "4f", 0.2111, 0.5377, 0.901], ["O", "4f", 0.2552, 0.0578, 0.582], ["O", "4f", 0.3965, 0.5627, 0.2056]], "relaxed_in": "r²SCAN+U (U = 1 eV on Cr)", "starting_structure": "a guess, made by putting other elements into a known structure and scaling its cell"}, "values": {"refractive_index_at_long_wavelengths": 1.77, "electronic_permittivity": 3.15, "refractive_index_at_589_nm": 1.8, "refractive_index_at_589_nm_by_polarisation": {"at 3° from c": 1.78, "nearly perpendicular to the bc plane": 1.81, "along b": 1.82}, "birefringence_at_long_wavelengths": 0.043, "birefringence_at_589_nm": 0.047, "abbe_number": 37, "onset_of_direct_absorption_at_1_per_μm_eV": 3.6, "onset_above_band_gap_eV": 0.2, "onset_of_direct_absorption_at_10_per_μm_eV": 5.44, "direct_absorption_at_589_nm_per_μm": 0, "efficiency_of_an_ideal_solar_cell_0.5_μm_thick_by_direct_absorption_percent": 0.8}, "ground_state": {"method": "r²SCAN+U", "program": "dft", "energy_above_hull_meV_per_atom": 66, "magnetic_order": "ferrimagnetic", "kind_of_order_is_decided_in_this_method": false}, "notes_on_the_results": {"notes": ["Every transition is moved up by 1.57 eV, which makes the least direct gap 3.40 eV, as in HSE06. That is also its band gap.", "The transition across r²SCAN+U's least direct gap, at the zone-boundary point k = (0, 0, 0.5), is weak: its Kane energy 2|p|²/m is 0.02 eV, as a mean over polarisations. The first transition at that point whose mean Kane energy is 1 eV or more lies 2.91 eV higher.", "Some polarisation reaches 1 per μm at 3.43 eV, and each has done so by 4.06 eV. But they don't all reach it at once until 4.68 eV.", "Up to 10 eV, the mean ε₂, smoothed by 0.1 eV, has peaks of 1.1 at 5.7 eV and 2.7 at 7.8 eV.", "The remaining notes are on the crystal's structure and ground state.", "The magnetic order is undecided, since the lowest states are too close to rank with confidence.", "The gap depends on the order: in r²SCAN+U and on the same k-points, another state, with opposed spins and no net moment, has a gap that is 0.42 eV wider."]}, "run_times": {"this_property": ["HSE06 single point with band energies (40 atoms, 18 k-points, bands at 6 k-points, spin-polarised): 2.0 min on 16 vCPUs (AMD EPYC).", "r²SCAN+U single point with independent-particle optics (40 atoms, 80 k-points, 283 bands, k·p interpolation between the k-points, spin-polarised): 3.5 min on 16 vCPUs (AMD EPYC).", "r²SCAN+U single point with independent-particle optics (40 atoms, 80 k-points, 1 k-point for the optics, 84 empty bands, spin-polarised): 3.1 min on 16 vCPUs (AMD EPYC).", "Together these used 2.3 vCPU-hours."]}}